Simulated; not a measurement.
{"formula": "SrCu2TiS4", "space_group": "I222", "property": "electronic permittivity and Born charges", "method": {"name": "HSE06 perturbation theory, with the ions held, on the structure from r²SCAN", "program": "dft", "known_error": "In our tests of HSE06 on 19 crystals without moments, the electronic permittivity was typically 2% from the measured one, and at worst 35% too low."}, "notes": ["The indices and the reflectance, at normal incidence, hold well below the gap and above the vibrations, and the polarisability is by Clausius and Mossotti's relation. A single permittivity is a mean over directions, and the single index and the reflectance follow from the mean electronic permittivity. The principal indices are listed lowest first, and the birefringence is their spread.", "Tensors have x along a and y in the plane of a and b, and a Born tensor is that of the atom at its site's listed position, with a row for each direction of the field.", "The remaining notes are on the crystal's structure and ground state.", "r²SCAN puts Cu's and Ag's filled d levels too high, so such a compound's gap is typically 0.6 to 1.1 eV too narrow, and can close."], "caution": "Some of these results are doubtful; see the notes after them.", "structure": {"cell": {"a": 6.069, "b": 7.102, "c": 7.888}, "sites": [["Sr", "2a", 0, 0, 0], ["Cu", "4j", 0, 0.5, 0.1592], ["Ti", "2c", 0, 0, 0.5], ["S", "8k", 0.2113, 0.1852, 0.3281]], "relaxed_in": "r²SCAN", "starting_structure": "a calculated one from the Alexandria database"}, "values": {"electronic_permittivity": 6.65, "refractive_index": 2.58, "principal_refractive_indices": [2.529, 2.573, 2.635], "birefringence": 0.106, "reflectance_below_the_gap": 0.195, "electronic_polarisability_Å3_per_formula_unit": 26.5, "electronic_permittivity_tensor": [[6.95, 0, 0], [0, 6.4, 0], [0, 0, 6.62]], "born_charges_e": [{"site": "Sr", "mean": 2.7, "tensor": [[2.17, 0, 0], [0, 2.88, 0], [0, 0, 3.04]]}, {"site": "Cu", "mean": 0.76, "tensor": [[0.55, -0.24, 0], [-0.19, 1.04, 0], [0, 0, 0.68]]}, {"site": "Ti", "mean": 3.71, "tensor": [[4.17, 0, 0], [0, 2.87, 0], [0, 0, 4.08]]}, {"site": "S", "mean": -1.98, "tensor": [[-1.86, -0.9, 0.45], [-0.7, -1.96, 0.74], [0.51, 0.73, -2.12]]}]}, "ground_state": {"method": "r²SCAN", "program": "dft", "energy_above_hull_meV_per_atom": 81, "magnetic_order": "none"}, "notes_on_the_results": {"notes": ["Those differ slightly, which adds to the error of any difference between the runs, and can by itself fail a check.", "The field's first k-mesh was too coarse, so HSE06's response is from a finer one.", "Where the gap without exact exchange is narrow or closed, as it is here, HSE06's electronic permittivity can be far off.", "The structure's stability wasn't tested in HSE06. In r²SCAN a vibration at Γ is imaginary, at 53i cm⁻¹."]}, "run_times": {"this_property": ["HSE06 single point (8 atoms, 45 k-points): 25 s on 16 vCPUs (Intel Xeon).", "HSE06 DFPT permittivity and Born charges with their ground state (8 atoms, 45 k-points): 14 min on 16 vCPUs (Intel Xeon).", "HSE06 DFPT permittivity and Born charges with their ground state (8 atoms, 192 k-points, further k-points of its own for the field's response): 84 s on 32 vCPUs (AMD EPYC).", "Together these used 4.7 vCPU-hours."]}}